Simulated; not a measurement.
{"title": "A matched pair for the selective deposition of Ru: Ru(cymene)(chd), with Hacac as the inhibitor, on Ru(0001) and on SiO₂", "precursor": "Ru(cymene)(chd) [(1,3-cyclohexadiene)(p-cymene)ruthenium]", "inhibitor": "Hacac [acetylacetone (enol)]", "co-reactant": "H₂ [hydrogen]", "series": ["Selective deposition: each precursor, after Hacac [acetylacetone (enol)], on two surfaces. The first is bare Ru(0001), and the second is amorphous SiO₂ with 4.1 OH per nm²", "Selective deposition: Ru(cymene)(chd) [(1,3-cyclohexadiene)(p-cymene)ruthenium], after each inhibitor, on two surfaces. The first is bare Ru(0001), and the second is amorphous SiO₂ with 4.1 OH per nm²"], "method": "Plane-wave PAW DFT, on periodic slabs. Learned potentials quenched any glass and proposed the poses and paths, and r²SCAN+rVV10 refined the lowest, so it gives the structures, bond lengths and charges. The other functionals' energies are single points on those structures, with hybrids only where the slab has a gap. A lower pose or path may exist, and only a few sorts of first reaction were searched. On a layer those were up to three sorts at what is left of the surface, and one attack on the inhibitor.", "known_errors": "Such calculations failed our test of whether they predict a measured selectivity. A kinetic rule, which we fixed beforehand, turned their energies into a call of growth on one surface, on the other, or with no selectivity. It was right for 22 of 50 published cases (44%), where always saying “no selectivity” is right for 25. Of the 25 selective cases it got 6 and had 3 backwards, and it called 9 of the other 25 selective. Where all the functionals agreed it was right for 19 of 38. On 24 further cases it got 11, as does that same guess. This tests the slabs, the energies and that rule together, and says nothing of any one energy's accuracy. The simpler comparisons of rates that are given here weren't tested themselves, and neither they nor the methods' agreement should be read as a forecast of whether or where a film grows. Each surface is one small, ideal patch, which is taken to stay as it is. A rate is that of the most reactive site that was found, however scarce, so a face with few such sites can seem as reactive as one with many. Steps, grain boundaries, dirt, later reactions, the precursor's decomposition in the gas and the growth of nuclei are left out, so a ratio of first steps' rates isn't a film's selectivity. This method's transition states missed our check against measurements: r²SCAN+rVV10 put 18 of 19, mostly of small molecules on silicon and metals, lower against the gas than experiments do, and was off by 0.38 eV on average (76% of their mean size, or 3.7 decades in a rate at 250 °C), and rev-vdW-DF2 by 0.30 eV (59%). A second check judged r²SCAN+rVV10's mean errors by pass marks that we fixed beforehand. Its measurements are mostly of small molecules, and its desorptions mostly of weakly bound ones, near 200 K. The 55 free-energy barriers to desorption from metals were 22% off, mostly too high, which passes, but is no better than guessing one value for all (rev-vdW-DF2 was 30% off, mostly too low, and misses). Without Au and Ag r²SCAN+rVV10's error is 32%, which would miss. The 31 on bare oxides and graphite were 18% off, which passes (rev-vdW-DF2 was 29% off, and misses). The 20 prefactors of desorption were 1.5 decades off, mostly too high, which only just passes, but is no better than guessing one value for all. The 16 free-energy barriers to a first reaction on metals were 26% off, mostly too low, which misses (rev-vdW-DF2 was 26% off, mostly too low, and misses). The 14 free-energy barriers to a layer's decomposition on metals were 51% off, mostly too high, which misses, and is no better than guessing one value for all (rev-vdW-DF2 was 50% off, and misses). The worst was four times too high, in a perfect layer that left its fragments no free site, and 3 more layers gave no value. The 10 chances that a precursor reacts at a collision were 4.2 decades off, too high in 8, which misses, and is no better than guessing one value for all (rev-vdW-DF2 was 4.0 decades off, too high in 8, and misses). About half of those references are our estimates from the dose that saturates a face, whereas the calculation is for its best site. The 12 chances that H₂ or CH₄ reacts at a collision with a metal were 1.6 decades off, too high in 12, which passes (rev-vdW-DF2 was 1.0 decades off, too high in 10, and passes). The 43 full layers' densities were 27% off, which misses. On metals the outcome was right for 42 of 43 molecules that react on heating, and 18 of 27 that leave whole, which misses. Another 5 of its slowest cases hadn't ended. No rate was checked for a precursor of Mo, Ru or Hf, on a native oxide, or for any precursor on a layer. The SiO₂ slab isn't in its lowest form. The values here count from the slab as it was prepared, unless they say otherwise.", "definitions": "Energies are electronic ones, in eV, with no zero-point term. A binding energy, a top and a reaction energy count from the surface and the molecule apart, and are negative where they lie lower. A reaction's top is its highest saddle, or what stands in for one, and its products may lie higher still. Its barrier is that top above the whole molecule's bound state, as it's given. No barrier was searched between that state and the gas or a path's start, so the desorption barrier is taken as the binding's size. A reaction's values are those of the site where its path was followed, and its product may lie lower at another. A table of the fastest reaction's rates takes each method's own fastest at each temperature. But on a layer each reaction's way in from the gas was followed too, and gives the top where it's the harder step. A layer's loss counts from the intact layer, with any co-reactant apart. It's that of one of the better-held molecules, so a weaker one may go sooner, and the last ones later. A method that has no value for it is given r²SCAN+rVV10's in the fates. Those and the uptakes are a freshly dosed layer's, before any co-reactant. A star marks what is bound to the surface, and ·H a molecule or ligand that has taken up a hydrogen.", "rates": {"about": "Rates are by transition-state theory, from each named method's energies on r²SCAN+rVV10's structures, with a value for each temperature. The spread is the range of the methods' logarithms. rev-vdW-DF2 and optB88-vdW are close kin, so their agreement shows little. Gases are ideal, with their translation, rigid rotation, symmetry number and spin. Calculated vibrations are r²SCAN+rVV10's harmonic ones, of the whole molecule and of the surface's light atoms that it engages. A small imaginary one counts as real, and any under 50 cm⁻¹ is raised to that. Estimated vibrations come from a rule of ours, which turns a gas's rigid motions into soft vibrations and is fitted to calculated ones, so their prefactors are only typical ones. On 919 calculated states, most of them outside that fit, it misses the free energy's thermal part by 12% on average (about 13-fold in a rate at 280 °C), and by far more with bulky ligands, so it's shifted to match a like calculated state where there is one. For a bulky precursor that is bonded or reacting on an insulator's layer, that shift instead comes from fits of ours to how tightly its structure is held, made on about 4,000 calculated states. With each face left out in turn, they miss those states' thermal part by 5% on average (about threefold in a rate at 250 °C). They're less sure in the most crowded states, and at a top that is no saddle. On a conductor's layer the same fits are used, and are less sure, since they were made on insulators. They're corrected there by half of their mean miss on the clean face, for that precursor or else for others. Every site is taken to cover 0.2 nm², to match the calculated one, to ignore its neighbours and to trap each molecule that strikes it while it's empty. Desorption follows from that by detailed balance. “At once” marks a constant over kT/h, about 10¹³ s⁻¹, where this theory fails and no spread is given. A reaction's rate is how fast an unreacted site is converted for good, if that were its only reaction. A product can fall back until its by-product leaves, or until a further step uses it up, which is assumed to take a second. Only the time that a site spends unreacted is counted, so a rate can exceed that step's. A layer's group that leaves as a molecule counts as lost only once it's in the gas. An H atom that splits off an arriving molecule on a metal is assumed not to return. The rate includes the wait for a molecule, so it can't exceed the collisions, and methods that all reach that limit may still differ on the barrier. Tunnelling, other conformers and a weakly bound molecule's free gliding are left out, so the spread isn't the whole error. These are single steps on an ideal face, and not rates of growth.", "celsius": [150, 250, 350], "pressures_Pa": {"precursor": 10, "inhibitor": 100, "co-reactant": 100}}, "surfaces": {"Ru(0001)": {"is": "bare Ru(0001)", "work_function_eV": {"r²SCAN+rVV10": 5.15}}, "SiO₂": {"is": "amorphous SiO₂ with 4.1 OH per nm²", "note": "This is one patch of 1.5 nm² of one glass, whose sites differ from each other and from other patches'. It has strained small rings, and hollows about 5 Å deep.", "slab's_band_edges_from_the_vacuum_eV": {"r²SCAN+rVV10": {"highest_filled": -8.15, "lowest_empty": -1.93}, "HSE06-D3(BJ)": {"highest_filled": -9.09, "lowest_empty": -1.75}}}}, "precursor_on_the_clean_surfaces": {"SiO₂": {"cell": "1.45 nm², 101 atoms before the gas, 1×1 k-points and 540 eV", "whole_molecule": {"held_by": "no bond or hydrogen bond, going by distances", "shortest_distances_Å": {"its Ru to the face's H": 2.72}, "its_most_stretched_bond": "Ru–C, by 3%", "bader_charge_of_the_bound_molecule_e": 0.1, "binding_energy_eV": {"r²SCAN+rVV10": -1.28, "rev-vdW-DF2": -1.12, "optB88-vdW": -1.56, "HSE06-D3(BJ)": -1.37, "ωB97M-V": -1.41, "spread": "0.44 eV (34%)"}, "vibrations": "calculated", "desorption": {"log10_prefactor_per_second_at_250_C": 19.0, "log10_rate_constant_per_second": {"r²SCAN+rVV10": [5.4, 8.0, 9.8], "rev-vdW-DF2": [7.2, 9.5, 11.0], "optB88-vdW": [2.0, 5.2, 7.4], "HSE06-D3(BJ)": [4.3, 7.1, 9.0], "ωB97M-V": [3.8, 6.8, 8.7], "spread": [5.2, 4.3, 3.6]}}}, "fastest_reaction_by_r²SCAN+rVV10_at_250_C": {"equation": "O–H* + Ru(cymene)(chd) → O–Ru(cymene)(chd·H)*", "doubts": ["Some of these results are doubtful; see the notes after them."], "sort": "addition of the face's O–H to its chd ligand and its Ru", "lengths_at_its_top_Å": {"O–H, parting": 2.16, "Ru–O, forming": 3.05}, "bader_charge_of_the_gas's_atoms_at_its_end_e": 0.79, "vibrations": "calculated", "log10_prefactor_per_second_at_250_C": 12.0, "notes_on_the_results": {"doubts": ["By r²SCAN+rVV10 at 250 °C its product mostly falls back, so its rate rests on the assumed further step, and would be higher if that is quicker.", "Its saddle is very loose, or another motion's."]}}, "other_reactions": [{"equation": "O–H* + Ru(cymene)(chd) → O–Ru(chd)(cymene·H)*", "doubts": ["Some of these results are doubtful; see the notes after them."], "notes_on_the_results": {"doubts": ["At 250 °C its product mostly falls back.", "A path with a saddle 0.20 eV lower was passed over, for its poorer product or its other stages.", "Its reaction energy is that of a lower form of the product, to which no way was calculated."]}}, {"equation": "Ru(cymene)(chd) → Ru(cymene)* + chd, with further changes of bonds", "doubts": ["Some of these results are doubtful; see the notes after them."], "notes_on_the_results": {"doubts": ["Its saddle is very loose, or another motion's.", "Bonds other than its own changed too, and the energies include that."]}}]}}, "inhibitor_on_the_clean_surfaces": {"Ru(0001)": {"cell": "1.01 nm², 64 atoms before the gas, 3×3 k-points and 540 eV", "whole_molecule": {"held_by": "4 bonds between its C and the face's Ru, 2 bonds between its O and the face's Ru and 1 bond between its H and the face's Ru", "shortest_distances_Å": {"its C to the face's Ru": 2.18, "its O to the face's Ru": 2.11, "its H to the face's Ru": 1.83}, "its_most_stretched_bond": "C–H, by 9%", "bader_charge_of_the_bound_molecule_e": -0.6, "binding_energy_eV": {"r²SCAN+rVV10": -2.17, "rev-vdW-DF2": -1.67, "optB88-vdW": -1.52, "spread": "0.65 eV (30%)"}, "vibrations": "calculated", "desorption": {"log10_prefactor_per_second_at_250_C": 20.0, "log10_rate_constant_per_second": {"r²SCAN+rVV10": [-6.1, -1.1, 2.3], "rev-vdW-DF2": [-0.2, 3.7, 6.3], "optB88-vdW": [1.5, 5.1, 7.5], "spread": [7.6, 6.2, 5.2]}}}, "fastest_reaction_by_r²SCAN+rVV10_at_250_C": {"equation": "Hacac → C₅H₇O₂* + H*, by C–H scission", "doubts": ["Some of these results are doubtful; see the notes after them."], "sort": "scission of one of its C–H bonds", "lengths_at_its_top_Å": {"C–H, parting": 1.39}, "bader_charge_of_the_gas's_atoms_at_its_end_e": -1.01, "barrier_eV": {"r²SCAN+rVV10": 0.03, "rev-vdW-DF2": 0.03, "optB88-vdW": 0.06, "spread": "0.03 eV"}, "vibrations": "calculated", "notes_on_the_results": {"doubts": ["Its reaction energy is that of a lower form of the product, to which no way was calculated."]}}, "log10_rate_of_the_fastest_reaction_per_site_per_second": {"r²SCAN+rVV10": [5.4, 5.4, 5.3], "rev-vdW-DF2": [5.4, 5.4, 5.3], "optB88-vdW": [5.4, 5.4, 5.3], "spread": [0.0, 0.0, 0.0]}, "other_reactions": [{"equation": "Hacac → acac* + H*, by O–H scission", "doubts": ["Some of these results are doubtful; see the notes after them."], "notes_on_the_results": {"doubts": ["Its reaction energy is that of a lower form of the product, to which no way was calculated."]}}]}, "SiO₂": {"cell": "1.45 nm², 101 atoms before the gas, 1×1 k-points and 540 eV", "whole_molecule": {"held_by": "1 hydrogen bond between its O and the face's H", "shortest_distances_Å": {"its O to the face's H": 1.67}, "bader_charge_of_the_bound_molecule_e": 0.05, "binding_energy_eV": {"r²SCAN+rVV10": -1.15, "rev-vdW-DF2": -1.07, "optB88-vdW": -1.32, "HSE06-D3(BJ)": -1.18, "ωB97M-V": -1.15, "spread": "0.25 eV (22%)"}, "vibrations": "calculated", "desorption": {"log10_prefactor_per_second_at_250_C": 18.1, "log10_rate_constant_per_second": {"r²SCAN+rVV10": [5.5, 7.9, 9.5], "rev-vdW-DF2": [6.5, 8.7, 10.2], "optB88-vdW": [3.5, 6.3, 8.2], "HSE06-D3(BJ)": [5.1, 7.6, 9.3], "ωB97M-V": [5.5, 7.9, 9.6], "spread": [3.0, 2.4, 2.0]}}}, "fastest_reaction_by_r²SCAN+rVV10_at_250_C": {"equation": "OH* + Hacac → acac* + H₂O", "doubts": ["Some of these results are doubtful; see the notes after them."], "sort": "condensation of its O–H with the face's O–H group", "lengths_at_its_top_Å": {"O–H, parting": 1.37, "Si–O, parting": 1.82, "H–O, forming": 1.07, "Si–O, forming": 1.77}, "barrier_eV": {"r²SCAN+rVV10": 1.35, "rev-vdW-DF2": 1.36, "optB88-vdW": 1.5, "HSE06-D3(BJ)": 1.45, "ωB97M-V": 1.43, "spread": "0.15 eV (11%)"}, "desorption_barrier_of_the_by_product_eV": {"r²SCAN+rVV10": 0.53, "rev-vdW-DF2": 0.36, "optB88-vdW": 0.45, "HSE06-D3(BJ)": 0.33, "ωB97M-V": 0.49, "spread": "0.20 eV (38%)"}, "vibrations": "calculated", "log10_prefactor_per_second_at_250_C": 11.8, "notes_on_the_results": {"doubts": ["A stretch of its way has no located saddle, and a higher one may lie there."]}}, "log10_rate_of_the_fastest_reaction_per_site_per_second": {"r²SCAN+rVV10": [-4.3, -3.6, -3.2], "rev-vdW-DF2": [-5.4, -4.6, -4.0], "optB88-vdW": [-4.3, -3.5, -3.0], "HSE06-D3(BJ)": [-4.3, -4.2, -3.7], "ωB97M-V": [-4.2, -4.0, -3.8], "spread": [1.2, 1.1, 1.0]}, "other_reactions": [{"equation": "Hacac → acac* + H*, by O–H scission, opening one of the face's Si–O bonds", "notes_on_the_results": {"doubts": ["At 250 °C its product mostly falls back."]}}]}}, "inhibitor_layers": {"Ru(0001)": {"form": "a layer of C₅H₇O₂ from Hacac, held by C–Ru and O–Ru bonds (Hacac → C₅H₇O₂* + ½ H₂)", "molecules_in_the_cell": 4, "molecules_per_nm2": 2.5, "height_Å": 4.5, "bonds_to_the_face": {"C–Ru": {"for_each_molecule": 3.0, "mean_Å": 2.25}, "O–Ru": {"for_each_molecule": 1.8, "mean_Å": 2.17}}, "share_of_the_face_hidden_from_above": 0.89, "widest_opening_from_above_Å": 1.5, "widest_opening_with_one_missing_Å": 3.9, "energy_of_adding_the_first_eV": {"r²SCAN+rVV10": -2.35, "rev-vdW-DF2": -1.91, "optB88-vdW": -1.8, "spread": "0.55 eV (23%)"}}, "SiO₂": {"doubts": ["Some of these results are doubtful; see the notes after them."], "molecules_in_the_cell": 1, "molecules_per_nm2": 0.7, "height_Å": 4.3, "bonds_to_the_face": {"O–Si": {"for_each_molecule": 2.0, "mean_Å": 1.82}}, "hydrogen_bonds": {"the face's O–H to its O": {"for_each_molecule": 1.0, "mean_Å": 1.97}}, "share_of_the_face_hidden_from_above": 0.24, "widest_opening_from_above_Å": 8.0, "face's_protons_left_in_the_cell": {"O–H": 7}, "energy_of_adding_the_first_eV": {"r²SCAN+rVV10": -1.19, "rev-vdW-DF2": -1.0, "optB88-vdW": -1.19, "HSE06-D3(BJ)": -1.16, "ωB97M-V": -1.25, "spread": "0.25 eV (21%)"}, "notes_on_the_results": {"doubts": ["By r²SCAN+rVV10 this form wouldn't be taken up in 100 s at 100 Pa and then stay for a second, between 100 and 300 °C, so the layer may not form.", "The layer that we call full hides 24% of the face, not counting the face's own groups, and has an opening 8.0 Å wide. One more molecule can be added, and only our criterion on its energy stops the layer there."]}}}, "precursor_on_a_full_layer": {"Ru(0001)": {"cell": "1.57 nm², with 156 atoms in the slab and its layer, 2×2 k-points and a cutoff of 540 eV", "whole_molecule": {"held_by": "no bond or hydrogen bond, going by distances", "shortest_distances_Å": {"its H to an inhibitor's O": 2.19}, "height_of_its_Ru_above_the_undisturbed_layer's_highest_heavy_atom_Å": 0.1, "bader_charge_of_the_bound_molecule_e": 0.01, "binding_energy_eV": {"r²SCAN+rVV10": -1.05, "rev-vdW-DF2": -0.89, "optB88-vdW": -1.23, "spread": "0.34 eV (32%)"}, "vibrations": "estimated", "desorption": {"log10_prefactor_per_second_at_250_C": 18.9, "log10_rate_constant_per_second": {"r²SCAN+rVV10": [7.8, 9.9, 11.3], "rev-vdW-DF2": [9.6, 11.4, 12.6], "optB88-vdW": [5.6, 8.2, 9.9], "spread": [4.0, 3.2, 2.7]}}}, "fastest_reaction_by_r²SCAN+rVV10_at_250_C": {"equation": "Ru(cymene)(chd) → C₁₆H₂₁Ru* + H*, by C–H scission, where the product has changes beyond this equation (1 C₁₀H₁₄ parted from the Ru)", "doubts": ["Some of these results are doubtful; see the notes after them."], "sort": "scission of one of its C–H bonds", "lengths_at_its_top_Å": {"C–H, parting": 1.61}, "barrier_eV": {"r²SCAN+rVV10": 2.09, "rev-vdW-DF2": 2.12, "optB88-vdW": 2.08, "spread": "0.04 eV (2%)"}, "top_eV": {"r²SCAN+rVV10": 1.04, "rev-vdW-DF2": 1.22, "optB88-vdW": 0.85, "spread": "0.37 eV (36%)"}, "reaction_energy_eV": {"r²SCAN+rVV10": -0.29, "rev-vdW-DF2": -0.13, "optB88-vdW": -0.63, "spread": "0.50 eV (172%)"}, "vibrations": "estimated", "log10_prefactor_per_second_at_250_C": 11.5, "notes_on_the_results": {"doubts": ["The search moved inhibitors by up to 5.0 Å across the face, and the energies include that. No barrier to those moves was calculated, so the layer may block more than this shows.", "Other bonds changed too, or an inhibitor was pushed up, and the energies include that."]}}, "log10_rate_of_the_fastest_reaction_per_site_per_second": {"r²SCAN+rVV10": [-14.0, -12.0, -10.7], "rev-vdW-DF2": [-16.2, -13.8, -12.1], "optB88-vdW": [-11.8, -10.2, -9.1], "spread": [4.4, 3.6, 3.0]}}, "SiO₂": "It wasn't calculated, since this layer isn't shown to stay at any of these temperatures, by any of the methods."}, "precursor_on_a_layer_with_one_molecule_missing": {"Ru(0001)": {"cell": "1.57 nm², with 142 atoms in the slab and its layer, 2×2 k-points and a cutoff of 540 eV", "not_searched": ["The products of scission of its Ru–chd bond didn't keep their bonds as DFT relaxed them."], "whole_molecule": {"held_by": "no bond or hydrogen bond, going by distances", "shortest_distances_Å": {"its H to the face's Ru": 2.68}, "height_of_its_Ru_above_the_undisturbed_layer's_highest_heavy_atom_Å": 2.7, "bader_charge_of_the_bound_molecule_e": -0.02, "binding_energy_eV": {"r²SCAN+rVV10": -1.05, "rev-vdW-DF2": -0.87, "optB88-vdW": -1.19, "spread": "0.32 eV (30%)"}, "vibrations": "estimated", "desorption": {"log10_prefactor_per_second_at_250_C": 18.9, "log10_rate_constant_per_second": {"r²SCAN+rVV10": [7.7, 9.9, 11.3], "rev-vdW-DF2": [9.8, 11.6, 12.8], "optB88-vdW": [6.1, 8.6, 10.2], "spread": [3.7, 3.0, 2.6]}}}, "fastest_reaction_by_r²SCAN+rVV10_at_250_C": {"equation": "Ru(cymene)(chd) → C₁₆H₂₁Ru* + H*, by C–H scission", "doubts": ["Some of these results are doubtful; see the notes after them."], "sort": "scission of one of its C–H bonds", "lengths_at_its_top_Å": {"C–H, parting": 1.61}, "barrier_eV": {"r²SCAN+rVV10": 0.87, "rev-vdW-DF2": 1.04, "optB88-vdW": 1.19, "spread": "0.32 eV (37%)"}, "top_eV": {"r²SCAN+rVV10": -0.18, "rev-vdW-DF2": 0.16, "optB88-vdW": 0.0, "spread": "0.34 eV (189%)"}, "reaction_energy_eV": {"r²SCAN+rVV10": -0.92, "rev-vdW-DF2": -0.49, "optB88-vdW": -0.68, "spread": "0.43 eV (47%)"}, "vibrations": "estimated", "log10_prefactor_per_second_at_250_C": 12.4, "notes_on_the_results": {"doubts": ["By r²SCAN+rVV10 at 250 °C its H could return within a second, so its rate holds only if that H is carried off.", "Other bonds changed too, or an inhibitor was pushed up, and the energies include that."]}}, "log10_rate_of_the_fastest_reaction_per_site_per_second": {"r²SCAN+rVV10": [1.1, 0.4, -0.1], "rev-vdW-DF2": [-2.9, -2.9, -2.8], "optB88-vdW": [-1.0, -1.4, -1.5], "spread": [4.0, 3.3, 2.7]}}, "SiO₂": "It wasn't calculated, since this layer isn't shown to stay at any of these temperatures, by any of the methods."}, "comparison": {"about": "These are calculated steps on ideal slabs, and no forecast of whether or where a film grows, even where the methods agree. A rule that we built on such steps called 22 of 50 published cases of selective deposition rightly (44%), where always saying “no selectivity” gets 25. What follows comes from the same states as the rates above. The precursor's uptake is how often an empty site gains it for at least a second. Where the bound molecule stays that long, every collision is assumed to count, less any that a calculated saddle before that state turns back. Otherwise it's the collisions times the chance of its likeliest reaction that leaves its central atom there. It has a range where a product can fall back or carry that atom off, or where the whole molecule, if it ignored its neighbours, would fill most sites but leaves within a second, as the further step that uses that state up takes a second or no time. Where r²SCAN+rVV10 has a by-product leave within that second, its calculated exit is the further step, and gives no range. By our own criterion the inhibitor stays where a lone molecule takes the layer's form within 100 s at 100 Pa, and then can't return to the gas within a second. A form that loses an H to a metal, or an acidic one to a bare metallic nitride's N or a metal's adsorbed O (whose hop to the metal is assumed), stays instead unless it's over 0.2 eV uphill in free energy, with that H adsorbed or gone as H₂ at 0.1 Pa, and always where we lack the H's energy. The layer is then taken to be complete, unless heat removes one of its molecules, or takes one over the top of a scission on a metal (other than a β hydrogen's), within a second, which may only thin it, and the precursor then has no rate. Nor has it where a form that wouldn't last crosses such a top, or loses one of two fragments other than H, sooner than it returns to the gas. Otherwise, where no form stays the surface is taken to be clean, though a few molecules may still break there, and where only another form does, whose layer wasn't calculated, the precursor has no rate. A layer is full by our own cut-off on what a further molecule gains, and a missing molecule's site is as it was before the inhibitor came. Further bonds, cross-links and reactions of a molecule's leftover ligands are left out, and only a few sorts of loss were searched. A form that has given off a by-product is assumed not to return, though on a hydroxylated oxide it might, by taking a neighbouring OH's proton.", "the_inhibitor's_fate": {"Ru(0001)": {"note": "These leave out its decomposition, which has no calculated rate.", "r²SCAN+rVV10": ["stays unless it decomposes", "stays unless it decomposes", "stays unless it decomposes"], "rev-vdW-DF2": ["stays unless it decomposes", "stays unless it decomposes", "stays but may not fill its layer"], "optB88-vdW": ["stays unless it decomposes", "stays unless it decomposes", "stays but may not fill its layer"]}, "SiO₂": {"r²SCAN+rVV10": ["reacts too slowly to stay", "doesn't stay", "doesn't stay"], "rev-vdW-DF2": ["reacts too slowly to stay", "doesn't stay", "doesn't stay"], "optB88-vdW": ["reacts too slowly to stay", "doesn't stay", "doesn't stay"], "HSE06-D3(BJ)": ["reacts too slowly to stay", "doesn't stay", "doesn't stay"], "ωB97M-V": ["reacts too slowly to stay", "reacts too slowly to stay", "doesn't stay"]}}, "log10_of_the_precursor's_uptake_on_Ru(0001)_over_that_on_SiO₂": {"without the inhibitor": {"r²SCAN+rVV10": ["1.3 to 7.1", "2.3 to 9.6", "3.1 to 9.4"], "rev-vdW-DF2": ["3.1 to 9.8", "3.9 to 11.0", "4.4 to 10.2"], "optB88-vdW": ["0.0 to 4.1", "0.0 to 6.6", "0.4 to 6.4"], "spread": [5.7, 4.4, 4.0]}}, "at_250_C": {"the inhibitor": "By r²SCAN+rVV10, on Ru(0001) the inhibitor stays unless it decomposes, and on SiO₂ it doesn't stay. On Ru(0001) no rate is given for the layer's loss by heat or H₂. On SiO₂ the inhibitor would react in about 10^3.6 s, so a longer dose or a slightly lower barrier would leave some of it. The film's own surface is like Ru(0001), so in this model further doses of the inhibitor would fare on the film as they do there.", "without the inhibitor": "By r²SCAN+rVV10, on Ru(0001) the precursor binds by 3.4 eV and stays, and is assumed to be taken up at every collision, which is an upper limit, as any barrier on its way in is left out. On Ru(0001) its bound state already has a bond far longer than in the gas, and so is partly reacted. On SiO₂ the precursor is taken up by reacting (O–H* + Ru(cymene)(chd) → O–Ru(cymene)(chd·H)*), at about 10^-5 s⁻¹, or at about 10^2 s⁻¹ if that product, which can fall back, is used up at once. On SiO₂ that reaction may have an easier way than the one that is given, so the rate may be too low. Its calculated uptake is at least tenfold faster on Ru(0001) by r²SCAN+rVV10 and rev-vdW-DF2, but left undecided between the two by optB88-vdW."}}, "run_times": {"about": "Measured hours of all the calculations that this pair draws on, most of which other records share. A card is a GPU.", "programs": ["dft", "dft", "PET-MAD-S 1.6.0", "dft-python", "simple-dftd3 1.7"], "r²SCAN+rVV10": {"core_hours": 2267.18, "card_hours": 0.55}, "rev-vdW-DF2": {"core_hours": 227.44}, "optB88-vdW": {"core_hours": 253.64}, "HSE06-D3(BJ)": {"core_hours": 6.07, "card_hours": 0.14}, "ωB97M-V": {"core_hours": 43.88, "card_hours": 0.32}, "searches, and other runs": {"core_hours": 818.91, "card_hours": 0.43}}}